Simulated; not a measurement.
{"formula": "ErMoO4Cl", "space_group": "C2/m", "property": "point defect", "of": {"defect": "F on O's site", "site": ["O", "8j", 0.2006, 0.309, 0.1534]}, "method": {"name": "HSE06 supercell at one k-point, with the atoms held where r²SCAN left them after a search in PBEsol, and corrected for its size", "program": "VASP 6.6.1, with our DFT code for the band gap and the permittivities, and pydefect 0.10.1 for the correction"}, "notes": ["Charges from +1 to −1 were calculated, in a supercell of 56 atoms whose images lie 9.9 Å apart. There, at one mean-value k-point, away from Γ, VASP relaxed twelve defect structures with PBEsol, and then, with r²SCAN, the best at each charge that the defect held. A relaxation stops, often at its first step in the second functional, once it is predicted to gain under 4 meV more in the first or 8 meV in the second, and that gain is counted. One that runs out of steps may have up to 50 meV left. The size correction (after Kumagai and Oba) uses a static permittivity of 8.2 to 10.2 by axis. Of three sites it is on the one that is lowest at a charge of +1, by 0.05 and 0.16 eV in PBEsol. Its other charges were started only there, and on another site its levels may differ.", "Only the nearest neighbours are listed, so longer bonds may be left out.", "In such a compound of Mo, HSE06's gap may be too wide as well as too narrow, and the levels' depths err with it.", "The remaining notes are on the crystal's structure and ground state.", "Er is calculated as trivalent, with its 4f electrons held in the core, so their moment and levels are left out. Its PAW file is pslibrary's, regenerated with an added f projector that was set by agreement with VASP.", "The gap in r²SCAN is usually too narrow, but the 4f levels that are left out, above all Pr's and Tb's, can really lie inside a wide gap, and make the real one narrower still."], "caution": "Some of these results are doubtful; see the notes after them.", "structure": {"cell": {"a": 10.157, "b": 7.162, "c": 6.785, "beta": 107.41}, "sites": [["Er", "4i", 0.2229, 0, 0.1105], ["Mo", "4i", 0.3626, 0, 0.7314], ["O", "4i", 0.2954, 0, 0.4636], ["O", "4i", 0.4569, 0, 0.1989], ["O", "8j", 0.2006, 0.309, 0.1534], ["Cl", "4i", 0.0093, 0, 0.7645]], "relaxed_in": "r²SCAN", "starting_structure": "a calculated one from the Materials Project"}, "values": {"host_band_gap_eV": 3.76, "stable_charges": [1, 0], "transition_levels": [{"charges": "+1/0", "above_valence_band_eV": 2.46, "below_conduction_band_eV": 1.29}]}, "ground_state": {"method": "r²SCAN", "program": "our DFT code", "energy_above_hull_meV_per_atom": 0, "magnetic_order_without_4f_moments": "none"}, "notes_on_the_results": {"notes": ["VASP then ran HSE06 on three of the defect's structures and on the perfect cell, with the atoms held. Those are the states that were stable in r²SCAN or might become so, and the hybrid hasn't tested any other charge. The valence-band top is the perfect cell's highest level, moved by r²SCAN's step from its k-point to the true top, and the gap of 3.8 eV is HSE06's by our DFT code. The 4f electrons of Er are held in the core, so any band edge, level or trapping that they would bring is left out.", "As the Fermi level rises through the gap, the defect's charge goes from +1 to 0. (+1/0) lies 2.46 eV above the valence-band top and 1.29 eV below the conduction-band bottom. No negative state was found to be stable in the gap (though the crossing (0/−1) lies only 0.40 eV inside the conduction band).", "Counting from the valence-band top, the study from r²SCAN's energies, in the same gap, has (+1/0) at 2.64 eV.", "At a charge of +1, it has 1 Mo at 2.07 Å and 2 Er at 2.30 to 2.38 Å, where O had 1 Mo at 1.79 Å and 2 Er at 2.25 to 2.55 Å, and lies 0.4 Å off the site, and one Cl atom has moved 1.1 Å towards the defect's site. At a charge of 0, with one unpaired electron and 85% of the atoms' spin on one Mo, it has 1 Mo at 2.03 Å and 2 Er at 2.32 to 2.44 Å, where O had 1 Mo at 1.79 Å and 2 Er at 2.25 to 2.55 Å.", "At a charge of −1, HSE06 leaves a force of 1.6 eV/Å, net of any in the perfect cell, on an atom of a localised state that misses being stable by 0.40 eV, so that state might gain up to some tenths of an eV by relaxing."], "on_the_method": {"known_error": "Twenty donors' levels were 0.13 eV from measured ones on average, but the eight deeper than 0.1 eV were 0.3 off and the worst 1.2."}}, "run_times": {"this_property": ["Our DFT code, r²SCAN single point (14 atoms, 48 k-points): 9 s on 4 vCPUs (AMD EPYC).", "Our DFT code, HSE06 single point with band energies (14 atoms, 48 k-points, bands at 5 k-points): 2.3 min on 16 vCPUs (AMD EPYC).", "Our DFT code, r²SCAN single point with band energies (14 atoms, 84 k-points, bands at 4 k-points): 12 s on 4 vCPUs (AMD EPYC).", "Our DFT code, r²SCAN DFPT Γ-point phonons, permittivity and Born charges with their ground state (14 atoms, 48 k-points): 4.8 min on 16 vCPUs (AMD EPYC).", "pydefect, finite-size charge corrections, 13 runs: 2 to 7 s each on 4 vCPUs, summing to 38 s.", "Its runs, timed or not, include those on the perfect crystal, and the semilocal search for the defect's structures."]}}